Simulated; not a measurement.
{"material": "Bi(0001) on B-ended VB₂(0001) (aluminium diboride structure)", "family": "metal films on borides", "design": {"metal": "Bi(0001)", "substrate": "VB2(0001):B"}, "interface": "Bi(0001) on B-ended VB₂(0001) (aluminium diboride structure)", "metal_structure": "α-arsenic", "model": "A clean film on a clean face, at 0 K. It is strained to a common cell with at least six of its atoms to a layer, and never to a smaller one or a multiple of that, even where the two lattices match, so it usually meets the face at many different sites. The work of adhesion is the work to part them, or twice the metal's surface energy if that is less. The contact angle follows from it by the Young–Dupré equation.", "method": "r²SCAN+rVV10 with PAW at 450 eV, in the DFT code. The learned potential PET-MAD searched for the face's reconstruction and the film's placing, and DFT relaxed the lowest that it found, with the ceramic's lower half held and the film's outer layers rigid. There is no dipole correction. Each material's crystal and surface energy, and an insulator's band edges, were calculated once beforehand, and aren't among this design's timed runs.", "check_against_measurements": {"summary": "The work of adhesion was compared with published wetting, mostly read at second hand (Samsonov 1973, Passerone 2006 and 2007, and others). Nearly all is of liquid drops, whose works were divided by 0.78, the median ratio of the liquids' measured tensions to the calculated surface energies. On 18 pairs, changes were 1.21 J/m² off, against 1.36 for predicting none. All 18 were calculated to wet fully, though 13 were measured at over 90°, perhaps on oxidised faces. Each value is then twice the metal's surface energy, whatever the substrate. With one disputed pair, Cu on TiB₂, the method is no better than predicting no change. The height is unchecked. Those pairs are all on TiB₂, ZrB₂ and HfB₂, so the other borides are unchecked, as are films of Sb, Bi and compounds.", "properties": {"work of adhesion": {"bar": "missed, with an error in a change of 1.21 J/m² where at most 0.45 was allowed, and 55% of signs right where 80% were needed", "least_change_taken_as_resolved": "1.3 J/m²"}}}, "warnings": ["There is no spin–orbit coupling, which weakens the bonds of metallic bismuth, and lowers the conduction edge of a compound of lead or bismuth."], "work_of_adhesion_J_per_m2": 0.62, "work_to_part_J_per_m2": 1.0, "work_to_part_before_sides_relax_J_per_m2": 1.02, "work_to_part_by_PET_MAD_J_per_m2": 0.35, "given_back_as_sides_relax_J_per_m2": {"film": 0.01, "ceramic": 0.01}, "contact_angle_degrees": 0, "metal_surface_energy_J_per_m2": 0.31, "ceramic_surface_energy_mean_of_both_faces_J_per_m2": 3.79, "first_layer_above_highest_ceramic_atom_angstrom": 2.51, "first_layer_to_nearest_ceramic_atom": {"Bi–B": {"least_angstrom": 2.6, "mean_angstrom": 2.67, "film_atoms": 7, "film_atoms_near_the_least": 6, "near_means_within_angstrom": 0.35}, "Bi–V": {"least_angstrom": 3.97, "mean_angstrom": 4.16, "film_atoms": 7, "film_atoms_near_the_least": 7, "near_means_within_angstrom": 0.35}}, "in_the_top_angstrom_of_a_cell_of_the_bare_face": "2 B", "area_angstrom2": 123.3, "film_principal_strains": [-0.0022, -0.0022], "angle_as_laid_between_film_shortest_in_plane_bond_and_face_shortest_repeat_degrees": 19.1, "k_mesh": [3, 3, 1], "crystals": ["Bi is indexed in R-3m, with a = 4.521 Å, c = 12.034 Å, as DFT relaxed it. It started from the Crystallography Open Database's entry 9009658, which PET-MAD relaxed first."], "structure_relaxed_by_PET_MAD": {"cell_angstrom": [[11.934, 0.0, 0.0], [5.967, 10.335, 0.0], [0.0, 0.0, 30.635]], "elements": ["B", "B", "B", "B", "B", "B", "B", "B", "B", "B", "B", "B", "B", "B", "B", "B", "B", "B", "B", "B", "B", "B", "B", "B", "B", "B", "B", "B", "B", "B", "B", "B", "V", "V", "V", "V", "V", "V", "V", "V", "V", "V", "V", "V", "V", "V", "V", "V", "B", "B", "B", "B", "B", "B", "B", "B", "B", "B", "B", "B", "B", "B", "B", "B", "B", "B", "B", "B", "B", "B", "B", "B", "B", "B", "B", "B", "B", "B", "B", "B", "V", "V", "V", "V", "V", "V", "V", "V", "V", "V", "V", "V", "V", "V", "V", "V", "B", "B", "B", "B", "B", "B", "B", "B", "B", "B", "B", "B", "B", "B", "B", "B", "B", "B", "B", "B", "B", "B", "B", "B", "B", "B", "B", "B", "B", "B", "B", "B", "V", "V", "V", "V", "V", "V", "V", "V", "V", "V", "V", "V", "V", "V", "V", "V", "Bi", "Bi", "Bi", "Bi", "Bi", "Bi", "Bi", "Bi", "Bi", "Bi", "Bi", "Bi", "Bi", "Bi", "Bi", "Bi", "Bi", "Bi", "Bi", "Bi", "Bi", "Bi", "Bi", "Bi", "Bi", "Bi", "Bi", "Bi", "Bi", "Bi", "Bi", "Bi", "Bi", "Bi", "Bi", "Bi", "Bi", "Bi", "Bi", "Bi", "Bi", "Bi"], "positions_angstrom": [[5.965, 8.612, 12.904], [1.471, 0.854, 12.888], [2.982, 3.463, 12.893], [4.489, 6.015, 12.888], [8.95, 8.614, 12.905], [4.479, 0.86, 12.899], [5.963, 3.439, 12.902], [7.458, 6.026, 12.905], [11.939, 8.612, 12.902], [7.458, 0.862, 12.919], [8.948, 3.44, 12.899], [10.446, 6.049, 12.885], [14.912, 8.614, 12.897], [10.439, 0.868, 12.9], [11.95, 3.437, 12.893], [13.41, 6.02, 12.899], [7.454, 9.476, 12.905], [2.984, 1.73, 12.901], [4.471, 4.304, 12.899], [5.967, 6.886, 12.901], [10.427, 9.483, 12.892], [5.97, 1.704, 12.896], [7.473, 4.313, 12.895], [8.954, 6.892, 12.904], [13.44, 9.486, 12.894], [8.934, 1.729, 12.898], [10.449, 4.304, 12.9], [11.937, 6.887, 12.9], [16.408, 9.457, 12.896], [11.934, 1.727, 12.9], [13.426, 4.307, 12.919], [14.91, 6.887, 12.896], [5.951, 10.334, 11.365], [1.504, 2.575, 11.366], [2.986, 5.185, 11.366], [4.47, 7.738, 11.369], [8.939, 10.348, 11.368], [4.473, 2.584, 11.37], [5.974, 5.157, 11.365], [7.459, 7.75, 11.364], [11.934, 10.317, 11.367], [7.443, 2.593, 11.368], [8.964, 5.172, 11.369], [10.447, 7.766, 11.365], [14.933, 10.344, 11.367], [10.445, 2.586, 11.37], [11.919, 5.16, 11.367], [13.422, 7.751, 11.369], [5.965, 8.611, 9.866], [1.49, 0.862, 9.865], [2.983, 3.447, 9.866], [4.476, 6.028, 9.865], [8.949, 8.616, 9.866], [4.475, 0.862, 9.866], [5.965, 3.444, 9.868], [7.461, 6.028, 9.866], [11.935, 8.612, 9.868], [7.459, 0.862, 9.866], [8.95, 3.446, 9.866], [10.442, 6.03, 9.865], [14.917, 8.613, 9.866], [10.441, 0.864, 9.868], [11.935, 3.445, 9.865], [13.424, 6.028, 9.866], [7.456, 9.475, 9.866], [2.984, 1.724, 9.869], [4.475, 4.306, 9.864], [5.968, 6.888, 9.866], [10.441, 9.475, 9.865], [5.967, 1.72, 9.866], [7.46, 4.306, 9.866], [8.952, 6.892, 9.866], [13.428, 9.475, 9.866], [8.949, 1.724, 9.866], [10.442, 4.305, 9.869], [11.934, 6.89, 9.864], [16.408, 9.473, 9.865], [11.934, 1.723, 9.864], [13.426, 4.307, 9.865], [14.916, 6.891, 9.868], [0.0, 0.0, 8.37], [1.492, 2.584, 8.37], [2.983, 5.167, 8.37], [4.475, 7.751, 8.37], [2.983, 0.0, 8.37], [4.475, 2.584, 8.37], [5.967, 5.167, 8.37], [7.459, 7.751, 8.37], [5.967, 0.0, 8.37], [7.459, 2.584, 8.37], [8.95, 5.167, 8.37], [10.442, 7.751, 8.37], [8.95, 0.0, 8.37], [10.442, 2.584, 8.37], [11.934, 5.167, 8.37], [13.425, 7.751, 8.37], [5.965, 8.613, 6.822], [1.49, 0.862, 6.822], [2.982, 3.446, 6.822], [4.474, 6.029, 6.822], [8.949, 8.613, 6.822], [4.474, 0.862, 6.822], [5.965, 3.446, 6.822], [7.457, 6.029, 6.822], [11.932, 8.613, 6.822], [7.457, 0.862, 6.822], [8.949, 3.446, 6.822], [10.44, 6.029, 6.822], [14.916, 8.613, 6.822], [10.44, 0.862, 6.822], [11.932, 3.446, 6.822], [13.424, 6.029, 6.822], [7.457, 9.474, 6.821], [2.982, 1.723, 6.821], [4.474, 4.307, 6.821], [5.965, 6.891, 6.821], [10.441, 9.474, 6.821], [5.965, 1.723, 6.821], [7.457, 4.307, 6.821], [8.949, 6.891, 6.821], [13.424, 9.474, 6.821], [8.949, 1.723, 6.821], [10.441, 4.307, 6.821], [11.932, 6.891, 6.821], [16.407, 9.474, 6.821], [11.932, 1.723, 6.821], [13.424, 4.307, 6.821], [14.916, 6.891, 6.821], [11.932, 0.001, 5.5], [13.423, 2.584, 5.5], [14.915, 5.168, 5.5], [16.407, 7.752, 5.5], [2.981, 0.001, 5.5], [4.473, 2.584, 5.5], [5.965, 5.168, 5.5], [7.457, 7.752, 5.5], [5.965, 0.001, 5.5], [7.457, 2.584, 5.5], [8.948, 5.168, 5.5], [10.44, 7.752, 5.5], [8.948, 0.001, 5.5], [10.44, 2.584, 5.5], [11.932, 5.168, 5.5], [13.423, 7.752, 5.5], [10.823, 4.75, 15.403], [15.2, 6.308, 15.402], [16.065, 10.649, 15.389], [19.427, 7.715, 15.203], [20.331, 12.084, 15.403], [23.668, 9.151, 15.392], [18.561, 3.342, 15.386], [17.733, 12.618, 17.021], [16.029, 3.79, 17.031], [16.936, 8.198, 17.074], [20.242, 5.324, 17.068], [21.103, 9.616, 17.062], [12.59, 6.721, 17.029], [25.392, 11.161, 16.978], [9.213, 2.798, 19.511], [13.475, 4.274, 19.511], [14.328, 8.703, 19.511], [17.737, 5.75, 19.511], [18.59, 10.18, 19.511], [21.999, 7.227, 19.511], [22.852, 11.656, 19.511], [10.918, 4.766, 21.124], [15.18, 6.242, 21.124], [16.033, 10.672, 21.124], [19.442, 7.719, 21.124], [20.295, 12.148, 21.124], [23.704, 9.195, 21.124], [18.59, 3.29, 21.124], [17.737, 12.64, 23.522], [16.033, 3.782, 23.522], [16.885, 8.211, 23.522], [20.295, 5.258, 23.522], [21.147, 9.688, 23.522], [12.623, 6.735, 23.522], [25.409, 11.164, 23.522], [9.213, 2.798, 25.135], [13.475, 4.274, 25.135], [14.328, 8.703, 25.135], [17.737, 5.75, 25.135], [18.59, 10.18, 25.135], [21.999, 7.227, 25.135], [22.852, 11.656, 25.135]]}, "structure_relaxed_by_DFT": {"cell_angstrom": [[11.934, 0.0, 0.0], [5.967, 10.335, 0.0], [0.0, 0.0, 30.635]], "elements": ["B", "B", "B", "B", "B", "B", "B", "B", "B", "B", "B", "B", "B", "B", "B", "B", "B", "B", "B", "B", "B", "B", "B", "B", "B", "B", "B", "B", "B", "B", "B", "B", "V", "V", "V", "V", "V", "V", "V", "V", "V", "V", "V", "V", "V", "V", "V", "V", "B", "B", "B", "B", "B", "B", "B", "B", "B", "B", "B", "B", "B", "B", "B", "B", "B", "B", "B", "B", "B", "B", "B", "B", "B", "B", "B", "B", "B", "B", "B", "B", "V", "V", "V", "V", "V", "V", "V", "V", "V", "V", "V", "V", "V", "V", "V", "V", "B", "B", "B", "B", "B", "B", "B", "B", "B", "B", "B", "B", "B", "B", "B", "B", "B", "B", "B", "B", "B", "B", "B", "B", "B", "B", "B", "B", "B", "B", "B", "B", "V", "V", "V", "V", "V", "V", "V", "V", "V", "V", "V", "V", "V", "V", "V", "V", "Bi", "Bi", "Bi", "Bi", "Bi", "Bi", "Bi", "Bi", "Bi", "Bi", "Bi", "Bi", "Bi", "Bi", "Bi", "Bi", "Bi", "Bi", "Bi", "Bi", "Bi", "Bi", "Bi", "Bi", "Bi", "Bi", "Bi", "Bi", "Bi", "Bi", "Bi", "Bi", "Bi", "Bi", "Bi", "Bi", "Bi", "Bi", "Bi", "Bi", "Bi", "Bi"], "positions_angstrom": [[5.971, 8.611, 12.865], [1.478, 0.855, 12.873], [2.982, 3.458, 12.868], [4.487, 6.021, 12.872], [8.948, 8.61, 12.866], [4.485, 0.858, 12.866], [5.96, 3.445, 12.872], [7.457, 6.032, 12.864], [11.937, 8.606, 12.874], [7.459, 0.862, 12.877], [8.944, 3.438, 12.865], [10.443, 6.042, 12.871], [14.914, 8.621, 12.866], [10.444, 0.868, 12.874], [11.945, 3.44, 12.869], [13.416, 6.021, 12.867], [7.455, 9.472, 12.871], [2.991, 1.726, 12.881], [4.468, 4.307, 12.857], [5.97, 6.889, 12.869], [10.431, 9.476, 12.863], [5.969, 1.712, 12.875], [7.466, 4.314, 12.864], [8.951, 6.893, 12.869], [13.434, 9.482, 12.874], [8.939, 1.726, 12.874], [10.44, 4.299, 12.879], [11.936, 6.881, 12.858], [16.412, 9.462, 12.864], [11.939, 1.728, 12.857], [13.426, 4.306, 12.884], [14.91, 6.895, 12.878], [5.964, 10.337, 11.355], [1.496, 2.578, 11.361], [2.986, 5.173, 11.36], [4.469, 7.747, 11.364], [8.949, 10.342, 11.365], [4.476, 2.581, 11.363], [5.967, 5.164, 11.354], [7.459, 7.75, 11.358], [11.927, 10.33, 11.362], [7.458, 2.592, 11.361], [8.957, 5.166, 11.364], [10.445, 7.752, 11.354], [14.925, 10.331, 11.362], [10.439, 2.584, 11.362], [11.927, 5.166, 11.36], [13.427, 7.754, 11.363], [5.966, 8.611, 9.866], [1.491, 0.861, 9.866], [2.984, 3.446, 9.867], [4.475, 6.029, 9.866], [8.95, 8.614, 9.866], [4.475, 0.861, 9.866], [5.966, 3.444, 9.867], [7.46, 6.028, 9.865], [11.935, 8.612, 9.867], [7.459, 0.861, 9.868], [8.95, 3.445, 9.866], [10.442, 6.029, 9.865], [14.917, 8.613, 9.866], [10.441, 0.862, 9.867], [11.934, 3.444, 9.867], [13.424, 6.029, 9.867], [7.457, 9.474, 9.866], [2.984, 1.723, 9.867], [4.475, 4.306, 9.865], [5.967, 6.889, 9.866], [10.441, 9.474, 9.866], [5.966, 1.721, 9.868], [7.459, 4.307, 9.866], [8.951, 6.891, 9.866], [13.427, 9.474, 9.868], [8.95, 1.724, 9.868], [10.442, 4.305, 9.866], [11.934, 6.89, 9.865], [16.409, 9.473, 9.866], [11.934, 1.723, 9.865], [13.425, 4.306, 9.868], [14.916, 6.891, 9.867], [0.0, 0.0, 8.37], [1.492, 2.584, 8.37], [2.983, 5.167, 8.37], [4.475, 7.751, 8.37], [2.983, 0.0, 8.37], [4.475, 2.584, 8.37], [5.967, 5.167, 8.37], [7.459, 7.751, 8.37], [5.967, 0.0, 8.37], [7.459, 2.584, 8.37], [8.95, 5.167, 8.37], [10.442, 7.751, 8.37], [8.95, 0.0, 8.37], [10.442, 2.584, 8.37], [11.934, 5.167, 8.37], [13.425, 7.751, 8.37], [5.965, 8.613, 6.822], [1.49, 0.862, 6.822], [2.982, 3.446, 6.822], [4.474, 6.029, 6.822], [8.949, 8.613, 6.822], [4.474, 0.862, 6.822], [5.965, 3.446, 6.822], [7.457, 6.029, 6.822], [11.932, 8.613, 6.822], [7.457, 0.862, 6.822], [8.949, 3.446, 6.822], [10.44, 6.029, 6.822], [14.916, 8.613, 6.822], [10.44, 0.862, 6.822], [11.932, 3.446, 6.822], [13.424, 6.029, 6.822], [7.457, 9.474, 6.821], [2.982, 1.723, 6.821], [4.474, 4.307, 6.821], [5.965, 6.891, 6.821], [10.441, 9.474, 6.821], [5.965, 1.723, 6.821], [7.457, 4.307, 6.821], [8.949, 6.891, 6.821], [13.424, 9.474, 6.821], [8.949, 1.723, 6.821], [10.441, 4.307, 6.821], [11.932, 6.891, 6.821], [16.407, 9.474, 6.821], [11.932, 1.723, 6.821], [13.424, 4.307, 6.821], [14.916, 6.891, 6.821], [11.932, 0.001, 5.5], [13.423, 2.584, 5.5], [14.915, 5.168, 5.5], [16.407, 7.752, 5.5], [2.981, 0.001, 5.5], [4.473, 2.584, 5.5], [5.965, 5.168, 5.5], [7.457, 7.752, 5.5], [5.965, 0.001, 5.5], [7.457, 2.584, 5.5], [8.948, 5.168, 5.5], [10.44, 7.752, 5.5], [8.948, 0.001, 5.5], [10.44, 2.584, 5.5], [11.932, 5.168, 5.5], [13.423, 7.752, 5.5], [10.907, 4.793, 15.396], [15.196, 6.224, 15.393], [16.007, 10.605, 15.409], [19.432, 7.71, 15.332], [20.276, 12.129, 15.404], [23.656, 9.247, 15.409], [18.66, 3.292, 15.398], [17.662, 12.61, 17.017], [16.111, 3.728, 17.02], [16.907, 8.134, 17.046], [20.325, 5.32, 17.046], [21.062, 9.679, 17.049], [12.625, 6.819, 17.022], [25.412, 11.156, 17.102], [9.209, 2.793, 19.46], [13.472, 4.269, 19.46], [14.324, 8.698, 19.46], [17.734, 5.746, 19.46], [18.586, 10.175, 19.46], [21.996, 7.222, 19.46], [22.848, 11.651, 19.46], [10.914, 4.761, 21.073], [15.176, 6.238, 21.073], [16.029, 10.667, 21.073], [19.438, 7.714, 21.073], [20.291, 12.143, 21.073], [23.7, 9.191, 21.073], [18.586, 3.285, 21.073], [17.734, 12.636, 23.472], [16.029, 3.777, 23.472], [16.881, 8.206, 23.472], [20.291, 5.254, 23.472], [21.143, 9.683, 23.472], [12.619, 6.73, 23.472], [25.405, 11.159, 23.472], [9.209, 2.793, 25.084], [13.472, 4.269, 25.084], [14.324, 8.698, 25.084], [17.734, 5.746, 25.084], [18.586, 10.175, 25.084], [21.996, 7.222, 25.084], [22.848, 11.651, 25.084]]}, "work_of_adhesion_is_capped": "The calculated work to part is larger than the metal's own work of cohesion, so the work of adhesion is the latter. The work to part is the interface's, and a margin of under about 0.1 J/m² doesn't settle which would break first.", "run_times": ["search of a film's placings with PET-MAD (186 atoms): 69 s on 16 vCPUs (AMD EPYC).", "r²SCAN+rVV10 relaxation of a slab, 5 runs (42 to 186 atoms): 47 to 1,016 s each on 16 vCPUs (AMD EPYC, Intel Xeon)."]}